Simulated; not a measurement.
{"material": "amorphous Si₇₂La₂₈ oxide", "family": "silicate glasses and oxynitrides", "design": {"base": "Si", "second": "La", "second_percent": 28, "third": null, "third_percent": 0, "fourth": null, "fourth_percent": 0, "nitrogen": 0}, "nominal_atomic_percent": {"La": 9.79, "O": 65.03, "Si": 25.17}, "method": "One cell of this glass, which learned potentials quenched from the melt and DFT then relaxed. One cell's values scatter about the glass's. Springs kept the hot anions from pairing. So fast a quench leaves more disorder than a real glass has, and the composition may really crystallise or unmix. VASP then calculated the cells in r²SCAN+rVV10 at one k-point, without spin. A cell counts as relaxed if no force is over 0.15 eV/Å. A learned potential proposes how the ions follow a strain or a field, and directions in which it slides are pinned. That can leave one cell's modulus a fifth too high. The moduli are Voigt's averages, an upper bound. Neighbours are counted within 1.32 times the cation's usual distance to its three nearest anions, and their means are over the cations. The mean bond length averages each kind of bond's median. The formation energy is from the elements' crystals and molecules, whose runs had their own cutoff and k-meshes, with no correction. The electrons' responses are plain r²SCAN's. The spectrum is of independent electrons on a finer mesh, with the empty bands raised by HSE06's shift. Tauc's line is fitted where α is 30,000 to 200,000 per cm, and no gap is given where it ends well below the cells' lowest transitions. The index is at 633 nm, from ε∞ in a finite field, with that spectrum's dispersion.", "check_against_measurements": {"summary": "Against measurements on dense films and bulk glasses of oxides and oxynitrides, this method's mean error, and its root-mean-square error in a change, were: density 1% low and 5% (45 cases); Young's modulus 18% low and 21% (29 cases); index 1% high and 3% (34 cases); dielectric constant κ 3% low and 37% (76 cases); Tauc gap 13% low and 23% (31 cases, and 1 with no value). Over amorphous materials of all sorts, they were 1% high and 2% for 50 bond lengths, and 1% high and 13% for 53 coordination numbers. No formation energy or thermal conductivity was compared.", "properties": {"density": {"bar": "met", "least_change_taken_as_resolved": "12%"}, "Young's modulus": {"bar": "missed, with an error in a change of 21% (23% among films), against a bar of 11% and 64% for predicting no change", "least_change_taken_as_resolved": "26%"}, "refractive index": {"bar": "missed, with an error in a change of 4.1% among films, against a bar of 3.5% and 19% for predicting no change", "least_change_taken_as_resolved": "7%"}, "dielectric constant κ": {"bar": "missed, with an error in a change of 37% (45% among films), against a bar of 15% and 90% for predicting no change", "least_change_taken_as_resolved": "57%"}, "Tauc gap": {"bar": "missed, with an error in a change of 23%, against a bar of 9% and 39% for predicting no change", "least_change_taken_as_resolved": "26%"}, "mean bond length": {"bar": "missed, with an error in a change of 2.7% among films, against a bar of 2% and 22% for predicting no change", "least_change_taken_as_resolved": "4%"}, "mean coordination number": {"bar": "missed, with an error in a change of 13% (15% among films), against a bar of 10% and 69% for predicting no change", "least_change_taken_as_resolved": "17%"}}}, "atoms_in_the_cell": {"La": 10, "O": 67, "Si": 26}, "density_g_per_cm3": 3.478, "youngs_modulus_gpa": 62.729, "mean_coordination": 4.639, "mean_bond_length_angstrom": 1.944, "formation_energy_ev_per_atom": -3.205, "bulk_modulus_gpa": 43.943, "shear_modulus_gpa": 24.851, "failures": [], "structure_from_the_learned_potential": {"cubic_cell_side_angstrom": 11.503, "positions_angstrom": {"La": [[6.398, 1.853, 4.214], [11.342, 6.061, 3.149], [3.833, 10.49, 3.565], [3.673, 3.488, 2.408], [2.268, 10.552, 7.606], [11.073, 8.242, 5.975], [6.234, 4.754, 11.317], [1.006, 3.152, 7.56], [5.046, 8.181, 6.577], [6.406, 0.137, 7.667]], "O": [[4.465, 10.035, 7.541], [3.117, 1.116, 10.254], [0.033, 9.599, 0.933], [5.871, 5.429, 6.525], [3.746, 10.205, 11.171], [4.657, 5.587, 1.661], [10.046, 9.376, 10.278], [2.886, 11.467, 5.526], [10.697, 5.029, 10.158], [5.576, 0.107, 9.852], [9.707, 1.339, 3.999], [9.466, 2.694, 10.45], [3.929, 6.109, 4.935], [2.12, 9.836, 2.417], [2.097, 3.398, 9.488], [6.277, 10.944, 4.079], [0.647, 0.761, 8.247], [7.703, 9.482, 9.102], [1.385, 8.291, 7.449], [2.514, 2.6, 5.911], [2.669, 8.445, 9.61], [9.777, 8.376, 7.814], [0.222, 7.421, 10.932], [9.663, 11.028, 8.237], [7.078, 9.697, 6.256], [3.617, 6.848, 7.754], [6.612, 4.777, 9.077], [8.475, 4.804, 0.232], [5.154, 3.868, 4.379], [1.326, 4.234, 2.527], [5.002, 1.454, 6.133], [5.038, 8.015, 2.667], [9.634, 7.797, 0.86], [5.323, 8.438, 9.911], [8.398, 5.331, 7.068], [0.017, 10.512, 6.447], [4.725, 0.855, 0.761], [6.822, 7.194, 8.156], [1.819, 2.647, 0.53], [7.892, 1.287, 5.871], [1.328, 5.233, 0.13], [7.801, 1.594, 8.718], [2.665, 6.952, 2.785], [6.916, 2.297, 11.132], [3.925, 1.493, 3.78], [3.201, 8.566, 4.937], [6.395, 6.176, 4.108], [7.529, 7.392, 10.739], [8.542, 0.271, 10.987], [4.147, 3.417, 11.336], [5.964, 2.879, 1.94], [9.183, 3.528, 5.279], [1.276, 6.584, 4.929], [1.379, 6.118, 9.04], [11.48, 8.309, 3.256], [7.295, 7.066, 1.754], [10.462, 1.535, 6.569], [8.995, 10.37, 4.457], [7.078, 0.549, 1.623], [9.896, 6.087, 4.945], [10.971, 4.655, 6.879], [11.428, 10.878, 3.369], [3.733, 7.685, 0.381], [10.8, 3.791, 0.948], [7.308, 8.559, 3.906], [7.651, 9.566, 0.76], [9.395, 11.142, 1.939]], "Si": [[3.983, 7.024, 1.823], [4.332, 0.176, 10.8], [9.351, 9.53, 8.804], [0.549, 9.627, 2.493], [6.133, 1.666, 0.911], [6.963, 5.558, 7.755], [10.914, 0.166, 7.392], [9.775, 4.105, 11.177], [6.512, 7.433, 3.123], [3.886, 8.699, 10.635], [8.049, 7.992, 0.661], [2.274, 7.344, 8.413], [10.775, 8.587, 11.465], [3.526, 1.471, 5.427], [6.848, 8.155, 9.471], [7.41, 9.978, 4.723], [2.854, 2.694, 10.679], [5.335, 5.301, 4.999], [2.714, 7.101, 4.456], [0.526, 5.93, 10.392], [9.308, 1.919, 5.496], [8.187, 11.106, 0.898], [9.63, 4.926, 6.075], [0.911, 3.907, 1.005], [8.199, 1.693, 10.216], [9.887, 11.318, 3.468]]}}, "structure_relaxed_by_dft": {"cubic_cell_side_angstrom": 11.506, "positions_angstrom": {"La": [[6.405, 1.875, 4.208], [11.34, 6.036, 3.164], [3.846, 10.499, 3.504], [3.67, 3.485, 2.386], [2.28, 10.516, 7.55], [11.054, 8.224, 5.97], [6.218, 4.753, 11.309], [1.011, 3.103, 7.559], [5.109, 8.19, 6.563], [6.399, 0.172, 7.672]], "O": [[4.487, 10.039, 7.514], [3.092, 1.109, 10.285], [0.023, 9.619, 0.926], [5.884, 5.437, 6.523], [3.749, 10.211, 11.213], [4.652, 5.587, 1.634], [10.065, 9.376, 10.257], [2.902, 11.454, 5.481], [10.697, 5.075, 10.183], [5.555, 0.126, 9.857], [9.73, 1.338, 4.013], [9.475, 2.724, 10.472], [3.913, 6.11, 4.973], [2.116, 9.766, 2.43], [2.094, 3.409, 9.499], [6.282, 10.968, 4.077], [0.667, 0.711, 8.225], [7.699, 9.478, 9.124], [1.386, 8.274, 7.43], [2.5, 2.575, 5.902], [2.661, 8.496, 9.592], [9.756, 8.353, 7.806], [0.275, 7.453, 10.923], [9.665, 11.013, 8.227], [7.11, 9.755, 6.289], [3.667, 6.898, 7.775], [6.578, 4.751, 9.075], [8.458, 4.832, 0.241], [5.127, 3.863, 4.388], [1.327, 4.236, 2.543], [5.001, 1.462, 6.115], [5.043, 8.026, 2.619], [9.661, 7.771, 0.816], [5.312, 8.461, 9.927], [8.404, 5.322, 7.103], [11.497, 10.495, 6.409], [4.727, 0.858, 0.778], [6.821, 7.182, 8.187], [1.797, 2.654, 0.536], [7.888, 1.255, 5.857], [1.332, 5.243, 0.145], [7.84, 1.604, 8.712], [2.677, 6.94, 2.794], [6.925, 2.3, 11.13], [3.928, 1.501, 3.753], [3.259, 8.583, 4.924], [6.356, 6.164, 4.086], [7.495, 7.384, 10.768], [8.565, 0.284, 10.984], [4.143, 3.39, 11.357], [5.975, 2.884, 1.938], [9.154, 3.515, 5.306], [1.273, 6.636, 4.93], [1.421, 6.13, 9.057], [11.429, 8.301, 3.235], [7.351, 7.088, 1.806], [10.452, 1.519, 6.585], [8.994, 10.361, 4.424], [7.086, 0.544, 1.611], [9.902, 6.063, 4.977], [10.971, 4.612, 6.903], [11.445, 10.876, 3.367], [3.688, 7.673, 0.359], [10.791, 3.832, 0.967], [7.23, 8.554, 3.996], [7.692, 9.566, 0.765], [9.419, 11.18, 1.93]], "Si": [[3.973, 7.024, 1.803], [4.32, 0.181, 10.821], [9.34, 9.517, 8.796], [0.535, 9.611, 2.487], [6.143, 1.667, 0.908], [6.959, 5.551, 7.769], [10.915, 0.139, 7.38], [9.768, 4.144, 11.191], [6.501, 7.442, 3.133], [3.867, 8.715, 10.641], [8.072, 7.983, 0.669], [2.297, 7.361, 8.412], [10.798, 8.596, 11.449], [3.527, 1.463, 5.398], [6.833, 8.157, 9.494], [7.41, 10.007, 4.739], [2.835, 2.689, 10.694], [5.315, 5.299, 5.01], [2.727, 7.122, 4.461], [0.548, 5.949, 10.399], [9.304, 1.906, 5.508], [8.211, 11.115, 0.891], [9.627, 4.903, 6.108], [0.901, 3.92, 1.018], [8.22, 1.708, 10.219], [9.905, 11.324, 3.46]]}}, "run_times": ["melt and quench on the learned potential PET-MAD-S 1.6 (with VASP's single points, to correct its pressure), 6 runs (100 to 103 atoms): 3,291 to 8,904 s each on 4 vCPUs (AMD EPYC, Intel Xeon).", "r²SCAN+rVV10 relaxation in VASP, 6 runs (100 to 103 atoms): 484 to 1,153 s each on 16 vCPUs (AMD EPYC, Intel Xeon).", "r²SCAN response to a field in VASP, 4 runs (100 to 103 atoms): 1,217 to 2,822 s each on 16 vCPUs (AMD EPYC, Intel Xeon).", "r²SCAN+rVV10 force constants in VASP, 4 runs (100 to 103 atoms): 872 to 1,051 s each on 16 vCPUs (AMD EPYC).", "r²SCAN+rVV10 elastic constants in VASP, 6 runs (100 to 103 atoms): 887 to 1,798 s each on 16 vCPUs (AMD EPYC, Intel Xeon).", "HSE06 levels in VASP, 4 runs (100 to 103 atoms): 203 to 337 s each on 16 vCPUs (AMD EPYC, Intel Xeon).", "r²SCAN optical spectrum in VASP, 4 runs (100 to 103 atoms): 664 to 954 s each on 16 vCPUs (AMD EPYC, Intel Xeon).", "r²SCAN response to a field in VASP (again, by damped steps, as the Born charges had missed their sum rule), 3 runs (100 to 103 atoms): 1,877 to 2,993 s each on 16 vCPUs (AMD EPYC)."]}